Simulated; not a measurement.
{"formula": "LaCu2Ga5", "space_group": "Immm", "property": "optical response and colour of a metal", "method": {"name": "r²SCAN", "program": "dft", "known_error": "In our tests on 21 metals, its reflectance near 633 nm missed the measured one by 4 percentage points in the median, but by 19 to 28 in copper, TiN and AuAl₂, and in an earlier test by 38 in VN."}, "notes": ["The spectrum is that of independent particles, without local fields or spin–orbit coupling. The free electrons' damping isn't calculated, but taken as 0.1 eV. The transitions between bands are smeared by 0.1 eV, and their lifetimes, which would smooth peaks and dips, are left out.", "A reflectance is a flat surface's at normal incidence, and the colour is that of its mirror reflection in daylight. They and ε are means over polarisations. The film is free-standing and has that mean ε, and the sunlight is AM1.5G. The sphere is far smaller than the wavelength, and a value for a range is a mean over photon energy.", "r²SCAN puts the filled d bands of Cu too high, so any transitions from them begin too low, in a true metal by some tenths of an eV. r²SCAN misplaces the f levels of La, so the transitions from or to them are unreliable.", "The lowest plasmon is taken as the first energy at which ε₁ rises through zero with an ε₂ under 2, or under 5 if that zero is sharp. The strongest peak of energy loss can lie far higher. Over 8 eV ε₁ often grazes zero, so the plasmon can be many eV wide, and another zero could have counted. Its energy hasn't been tested against measurement."], "values": {"unscreened_plasma_energy_of_free_electrons_eV": 4.73, "least_unscreened_plasma_energy_over_polarisations_eV": 4.09, "polarisation_of_plasmon_and_onset": "along a", "lowest_plasmon_eV": 13.73, "interband_onset_eV": null, "reflectance_percent": {"450 nm": 64, "550 nm": 67, "633 nm": 66, "650 nm": 66}, "permittivity_at_633_nm": {"ε1": -7.3, "ε2": 35}, "interband_ε2": {"0.5 eV": 77, "0.75 eV": 53, "1 eV": 39, "1.25 eV": 40, "1.5 eV": 40, "2 eV": 34, "3 eV": 17, "5 eV": 7.3}, "plasmonic_quality_−ε1/ε2_at_633_nm": 0.21, "colour_CIELAB": {"L*": 86, "a*": -1, "b*": 2, "C*": 2}, "sunlight_absorbed_by_an_opaque_piece_percent": 33, "daylight_through_a_10_nm_film_percent": 13, "width_of_hyperbolic_range_eV": 0.0, "absorption_of_a_small_sphere_in_water_um2_per_um3": {"400 to 700 nm": 11, "700 to 1350 nm": 3.4}, "mean_interband_ε2_from_800_to_2500_nm": 46}, "structure": {"cell": {"a": 4.062, "b": 6.992, "c": 9.84}, "sites": [["La", "2a", 0, 0, 0], ["Cu", "4j", 0.5, 0, 0.2584], ["Ga", "2d", 0.5, 0, 0.5], ["Ga", "8l", 0, 0.1901, 0.3515]], "relaxed_in": "r²SCAN", "starting_structure": "a calculated one from the Alexandria database"}, "ground_state": {"method": "r²SCAN", "program": "dft", "energy_above_hull_meV_per_atom": 49, "magnetic_order": "none"}, "notes_on_the_results": {"notes": ["The free electrons' plasma energy is 4.73 eV (5.4 along a, 4.1 along b and 4.6 along c). The plasmon is given for light polarised along a, where the crystal conducts best. That polarisation's ε₁ first rises through zero at 1.54 eV, but with an ε₂ of 33 that is too damped to count as a plasmon. The lowest zero that is sharp, or has little loss, is the plasmon at 13.73 eV.", "For light polarised along a, the ε₂ of the transitions between bands is already over 1 at 0.3 eV, the lowest energy that is looked at, so no onset is given. A clear window, in which it stays under 1 just above the plasmon, is looked for only where the plasmon lies under 5 eV.", "At 633 nm, depending on the polarisation, it reflects 65% along a, 63% along b and 71% along c, a contrast of 7 points by the unrounded values.", "The absorption of a small sphere of it in water has no strong, clear peak between 0.5 and 5 eV, but rises to 70 μm² per μm³ by 5 eV. The sphere's plasmon needs ε₁ near −3.5 and a small ε₂.", "From 0.78 eV to 1.83 eV, ε₁ is negative for one polarisation and positive for another. But to count as hyperbolic it has to be larger in size than ε₂ in both, and no such range is 0.05 eV wide. Within that stretch it comes nearest at 1.06 eV, where ε is −15 + 36i along a, 14 + 34i along b and −11 + 50i along c."]}, "run_times": {"this_property": ["r²SCAN single point with independent-particle optics (8 atoms, 540 k-points, 270-point k-mesh for the optics, 112 bands, k·p interpolation between the k-points): 1.7 min on 4 vCPUs (AMD EPYC)."]}}